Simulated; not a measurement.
{"formula": "MgAu12In3", "space_group": "P4/mmm", "property": "optical response and colour of a metal", "method": {"name": "r²SCAN", "program": "dft", "known_error": "In our tests on 21 metals, its reflectance near 633 nm missed the measured one by 4 percentage points in the median, but by 19 to 28 in copper, TiN and AuAl₂, and in an earlier test by 38 in VN."}, "notes": ["The spectrum is that of independent particles, without local fields or spin–orbit coupling. The free electrons' damping isn't calculated, but taken as 0.1 eV. The transitions between bands are smeared by 0.1 eV, and their lifetimes, which would smooth peaks and dips, are left out.", "A reflectance is a flat surface's at normal incidence, and the colour is that of its mirror reflection in daylight. They and ε are means over polarisations. The film is free-standing and has that mean ε, and the sunlight is AM1.5G. The sphere is far smaller than the wavelength, and a value for a range is a mean over photon energy.", "r²SCAN puts the filled d bands of Au too high, so any transitions from them begin too low, in a true metal by some tenths of an eV.", "The lowest plasmon is taken as the first energy at which ε₁ rises through zero with an ε₂ under 2, or under 5 if that zero is sharp."], "values": {"unscreened_plasma_energy_of_free_electrons_eV": 7.55, "least_unscreened_plasma_energy_over_polarisations_eV": 7.26, "polarisation_of_plasmon_and_onset": "none, as they are those of the mean ε", "lowest_plasmon_eV": null, "interband_onset_eV": null, "reflectance_percent": {"450 nm": 60, "550 nm": 67, "633 nm": 75, "650 nm": 76}, "permittivity_at_633_nm": {"ε1": -14, "ε2": 10}, "interband_ε2": {"0.5 eV": 54, "0.75 eV": 15, "1 eV": 7.8, "1.25 eV": 9.4, "1.5 eV": 9.7, "2 eV": 9.4, "3 eV": 7.2, "5 eV": 4.7}, "plasmonic_quality_−ε1/ε2_at_633_nm": 1.3, "colour_CIELAB": {"L*": 86, "a*": 3, "b*": 7, "C*": 8}, "sunlight_absorbed_by_an_opaque_piece_percent": 22, "daylight_through_a_10_nm_film_percent": 36, "width_of_hyperbolic_range_eV": 0.0, "absorption_of_a_small_sphere_in_water_um2_per_um3": {"400 to 700 nm": 24, "700 to 1350 nm": 2.5}, "mean_interband_ε2_from_800_to_2500_nm": 14}, "structure": {"cell": {"a": 4.177, "c": 16.63}, "sites": [["Mg", "1a", 0, 0, 0], ["Au", "1c", 0.5, 0.5, 0], ["Au", "1d", 0.5, 0.5, 0.5], ["Au", "2h", 0.5, 0.5, 0.2463], ["Au", "4i", 0, 0.5, 0.1197], ["Au", "4i", 0, 0.5, 0.3734], ["In", "1b", 0, 0, 0.5], ["In", "2g", 0, 0, 0.2469]], "relaxed_in": "r²SCAN", "starting_structure": "a calculated one from the Alexandria database"}, "ground_state": {"method": "r²SCAN", "program": "dft", "energy_above_hull_meV_per_atom": 27, "magnetic_order": "none"}, "notes_on_the_results": {"notes": ["The free electrons' plasma energy is 7.55 eV (7.7 across c and 7.3 along c). The mean ε₁ first rises through zero at 5.65 eV, but with an ε₂ of 4.6 that is too damped to count as a plasmon. With such a loss a zero counts only if its width is under a fifth of its energy, and this one's width is more than that energy. The mean ε has no plasmon up to 22 eV.", "Up to 8 eV, the mean ε₂ of the transitions between bands has a local peak of 11 at 1.7 eV. It is already over 1 at 0.3 eV, the lowest energy that is looked at, so no onset is given.", "The absorption of a small sphere of it in water has no strong, clear peak between 0.5 and 5 eV, but rises to 88 μm² per μm³ by 5 eV. The sphere's plasmon needs ε₁ near −3.5 and a small ε₂.", "From 6.35 eV to 6.53 eV, ε₁ is negative for one polarisation and positive for another, and that is the widest of several such stretches. But to count as hyperbolic it has to be larger in size than ε₂ in both, and no such range is 0.05 eV wide. Within that stretch it comes nearest at 6.42 eV, where ε is −0.14 + 4.8i across c and 0.12 + 4.6i along c."]}, "run_times": {"this_property": ["r²SCAN single point with independent-particle optics (16 atoms, 256 k-points, 128-point k-mesh for the optics, 228 bands, k·p interpolation between the k-points): 2.1 min on 4 vCPUs (AMD EPYC)."]}}